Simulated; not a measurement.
{"formula": "Ba2TiO4", "space_group": "P2_1/c", "property": "relaxed structure and ground state", "method": {"name": "PBE", "program": "VASP 6.6.1", "in_general": "The crystal is relaxed with density functional theory in VASP, a plane-wave PAW code, using PBE, a GGA functional, with spin. DFT starts from a learned potential's guess (PET-MAD or PET-OMat) where that lies near the starting structure, and from the starting structure too where the guess goes far. A few collinear magnetic orders are tried wherever a moment survives, and the relaxation keeps the starting symmetry unless such an order lowers it. All this is at 0 K, for perfectly ordered crystals, without zero-point energy, spin–orbit coupling, a Hubbard U or long-range dispersion forces. VASP gives the energies, forces and stresses, and our own optimiser moves the atoms and the cell, with the stress corrected for the finite cutoff."}, "values": {"volume_Å3_per_atom": 18.19, "density_g_per_cm3": 5.04, "formation_energy_eV_per_atom": -3.034, "band_gap_eV": 4.24, "least_direct_gap_eV": 4.34, "magnetic_order": "none"}, "structure": {"cell": {"a": 6.209, "b": 7.728, "c": 11.962, "beta": 117.47}, "sites": [["Ba", "4e", 0.0243, -0.0035, 0.2999], ["Ba", "4e", 0.3052, 0.162, 0.073], ["Ti", "4e", 0.3447, 0.7194, 0.0835], ["O", "4e", 0.1421, 0.6763, 0.6368], ["O", "4e", 0.267, 0.6806, 0.4299], ["O", "4e", 0.2757, 0.0083, 0.5622], ["O", "4e", 0.3327, 0.2455, 0.8077]], "relaxed_in": "PBE", "starting_structure": "a measured one from the Crystallography Open Database", "before_relaxation": {"space_group": "P2_1/c", "cell": {"a": 6.096, "b": 7.681, "c": 11.902, "beta": 117.77}, "sites": [["Ba", "4e", 0.0285, 0.0002, 0.3006], ["Ba", "4e", 0.31, 0.1588, 0.0754], ["Ti", "4e", 0.3413, 0.7202, 0.0824], ["O", "4e", 0.1445, 0.6757, 0.6396], ["O", "4e", 0.2505, 0.6801, 0.4267], ["O", "4e", 0.2872, 0.0066, 0.569], ["O", "4e", 0.3333, 0.2366, 0.8143]]}}, "measured": ["Measured at an unlisted temperature: a = 6.096 Å, b = 7.681 Å, c = 11.902 Å and β = 117.77° (Wu and Brown, Acta Crystallographica B 29, 2009, 1973; COD 2107242). The relaxed volume is 3.3% larger. In the measured cell, the relaxed fractional coordinates put every atom within 0.11 Å of its measured place."], "notes_on_the_results": {"notes": ["Relaxed Ba₂TiO₄: space group P2_1/c, 28 atoms in the primitive cell, 18.19 Å³ per atom, 5.04 g/cm³", "Neighbours: Ba1 has 8 O at 2.73 to 3.00 Å. Ba2 has 7 O at 2.55 to 3.32 Å [1 more O at 3.54 Å]. Ti has 4 O (1 at 1.80 and 3 at 1.84 Å) [TiO₄ tetrahedron, angles 105 to 113°]. O1 and O2 have 1 Ti at 1.84 Å and 4 Ba at 2.68 to 3.10 Å. O3 has 1 Ti at 1.80 Å and 3 Ba (1 at 2.55, 1 at 2.79 and 1 at 3.00 Å). O4 has 1 Ti at 1.84 Å and 4 Ba (3 at 2.73 to 2.82 and 1 at 3.32 Å). The shortest Ba–Ti distance is 3.43 Å and Ba–Ba 3.93 Å.", "Formation energy: −3.034 eV per atom, from bcc Ba (space group Im-3m), hcp Ti (space group P6_3/mmc) and O₂ molecules.", "Magnetism: no moments survive from a start with parallel spins.", "Band gap (PBE): 4.24 eV, indirect, from the zone-boundary point k = (0.5, 0, 0) to Γ. The least direct gap is 4.34 eV, at Γ. Here k is in the reciprocal axes of the conventional cell."]}, "run_times": {"this_calculation": ["VASP, PBE single point, 2 runs (28 atoms): 87 s (12 k-points, spin-polarised, light settings) and 5.5 min (40 k-points) on 32 vCPUs.", "The learned potential PET-OMat, finite-difference Hessian to precondition DFT's relaxation (28 atoms): 11 s on 4 vCPUs (Intel Xeon).", "VASP, PBE relaxation (28 atoms, 12 k-points, 4 steps): 4.1 min on 32 vCPUs (Intel Xeon).", "VASP, PBE single point with band energies (28 atoms, 24 k-points, bands at 104 k-points): 26 min on 32 vCPUs (AMD EPYC).", "Together these used 20 vCPU-hours."]}}